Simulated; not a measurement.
{"reaction": "Ti(NEtMe)4 + H2O → Ti(NEtMe)3(OH) + HNEtMe", "what": "Exchange of NEtMe in tetrakis(ethylmethylamido)titanium with H2O, in the gas", "ligands": {"NEtMe": "ethylmethylamido", "OH": "hydroxo"}, "about": "Each species is calculated as one uncharged molecule in vacuum, in its lowest form found, whatever its form in a real solid, liquid or vapour. Molecules are chosen to fill series, and some have never been made.", "series": ["Exchange of NEtMe in M(NEtMe)4 with H2O, in the gas", "Exchange of X in TiX4 with H2O, in the gas", "Exchange of NEtMe in Ti(NEtMe)4 with a co-reactant, in the gas"], "method": {"program": "The DFT code, in Gaussian basis sets, with all electrons and scalar relativity (X2C).", "structures": "Shapes, conformers and spins were searched with the learned potential OrbMol-v2. The lowest few of each spin were then relaxed in PBE0-D3(BJ), which also gave the harmonic vibrations. That used x2c-TZVPPall on C and H, and the energies' basis on other atoms.", "energies": "Single points on those structures, each with a search for lower electronic states, in x2c-TZVPPall (quadruple zeta from K on) with added diffuse functions, and with no counterpoise correction. Open shells are unrestricted, and so is a singlet where that lowers it. Each species has the spin that is lowest in ωB97M-V, which is the main method. ωB97M(2) is a double hybrid.", "thermal_terms": "An ideal gas at 1 bar, of rigid rotors with PBE0-D3(BJ)'s unscaled harmonic vibrations. The entropy of modes under about 100 cm⁻¹ is damped by Grimme's formula. Only one conformer counts, so entropies and free energies of floppy molecules are rough. All the methods share these terms, and the spin–orbit shift.", "charges_and_bond_orders": "Intrinsic charges and spin populations come from the DFT code's own form of intrinsic atomic orbitals, and bond orders are Wiberg–Mayer indices in similar orbitals.", "spin_orbit_coupling": "Only degenerate radicals' first-order lowering is counted, from their PBE0 orbitals, or for a free atom from the DFT code's built-in PBE atom."}, "check_against_measurements": "This reaction counts as unchecked, as the check had too few cases like it. On 30 measured exchange enthalpies (nearly all the mean, per ligand, of replacing all of a centre's halides, methyls or hydrides with HF or water), ωB97M-V is off by a mean of 5 kJ/mol (11%), and passes the marks that were set beforehand.", "check_of_the_search": "Of 139 random reactions that were searched again, with 2.5 times the effort and other random starts, 0 of 263 species and 2 of 32 saddles came out over 4 kJ/mol lower. The largest fall in a barrier was 41 kJ/mol (13%). The reaction enthalpies moved by a mean of 0.1 kJ/mol (0.04%). That leaves out 1 whose repeat hadn't ended.", "products_less_reactants": {"enthalpy_at_298_K_kJ_per_mol": {"ωB97M-V": -53.7, "PBE0-D3(BJ)": -49.0, "r²SCAN-D4": -55.9, "ωB97M(2)": -50.8}, "agreement": "The 4 values agree on its sign. They span 7 kJ/mol, or 13% of ωB97M-V's.", "its_parts_kJ_per_mol": {"ωB97M-V electronic energy": -56.1, "spin–orbit shift": 0.0, "PBE0-D3(BJ) zero-point energy": 6.1, "heating to 298 K": -3.8}, "PBE0-D3(BJ)_entropy_at_298_K_J_per_mol_K": 40, "ωB97M-V_Gibbs_energy_at_1_bar_kJ_per_mol": {"298 K": -66, "500 K": -75, "700 K": -85}, "D3(BJ)_dispersion's_part_of_PBE0's_value_kJ_per_mol": 19.9}, "barrier": {"path": "One step, in the reactant's spin, in which one molecule of the co-reactant binds to the centre, and passes a hydrogen to the leaving ligand's donor atom. No other mechanism was searched, and one may be faster. Any complex of the two reactants isn't calculated here. Where a Lewis acid meets a base such as NH3 or H2O, the barrier from their complex can be higher by 100 kJ/mol or more.", "search": "It's the lowest found in 48 tries with the learned potential OrbMol-v2, refined in PBE0-D3(BJ). Only the potential's own saddle, which lies close by, was followed downhill to both sides.", "check_against_measurements": "This kind of step is unchecked, as the check had no such case. A check on 9 measured activation energies (of β-hydride elimination from alkyls of B, Al and Ga, and of the decay of SiH4, Si2H6 and GeH4) missed its marks, as only 5 gave a saddle in PBE0. With ωB97M-V added for such saddles, 9 of the same cases give one, and ωB97M-V is off by a mean of 10 kJ/mol (6.3%), and most on Si2H6, whose saddle lies under its products. Its changes between like molecules are 83% off, and too few are clear for a verdict.", "from_the_separate_reactants_to_the_saddle_without_tunnelling": {"enthalpy_at_298_K_kJ_per_mol": {"ωB97M-V": 2.2, "PBE0-D3(BJ)": 2.6, "r²SCAN-D4": -4.7, "ωB97M(2)": 2.0}, "agreement": "The 4 values leave its sign open, as at least one is within 4 kJ/mol of zero. They span 7 kJ/mol.", "its_parts_kJ_per_mol": {"ωB97M-V electronic energy": 5.6, "spin–orbit shift": 0.0, "PBE0-D3(BJ) zero-point energy": 4.7, "heating to 298 K": -8.2}, "PBE0-D3(BJ)_entropy_at_298_K_J_per_mol_K": -187, "ωB97M-V_Gibbs_energy_at_1_bar_kJ_per_mol": {"298 K": 58, "500 K": 94, "700 K": 128}, "D3(BJ)_dispersion's_part_of_PBE0's_value_kJ_per_mol": -19.6}, "saddle_in_PBE0-D3(BJ)": {"imaginary_wavenumber_cm⁻¹": 723, "breaking": [{"bond": "O–H", "length_Å": 1.129, "order": 0.48}, {"bond": "Ti–N", "length_Å": 2.116, "order": 0.5}], "forming": [{"bond": "N–H", "length_Å": 1.383, "order": 0.35}, {"bond": "Ti–O", "length_Å": 2.243, "order": 0.27}], "moving_hydrogen's_intrinsic_charge_e": 0.33, "centre's_intrinsic_charge_e": 1.39, "atoms_Å": "Ti 0.000 0.000 0.000; C 2.569 2.345 -1.778; C 2.441 1.608 -0.451; N 1.088 1.559 0.067; C 0.654 2.833 0.591; H 2.259 3.388 -1.696; H 1.951 1.868 -2.541; H 3.606 2.336 -2.122; H 3.091 2.089 0.295; H 2.813 0.588 -0.554; H 1.345 3.184 1.371; H 0.613 3.615 -0.178; H -0.336 2.749 1.034; C -1.287 -2.958 1.121; C -0.990 -2.019 2.271; N -0.109 -0.934 1.896; C 0.196 -0.088 3.032; H -1.770 -2.428 0.298; H -1.955 -3.759 1.442; H -0.375 -3.416 0.733; H -0.537 -2.588 3.098; H -1.940 -1.630 2.669; H -0.690 0.436 3.417; H 0.608 -0.676 3.864; H 0.935 0.665 2.756; C -4.001 -0.060 0.801; C -2.759 0.740 1.171; N -1.742 0.756 0.150; C -2.083 1.620 -0.961; H -4.481 0.328 -0.099; H -4.736 -0.023 1.609; H -3.745 -1.107 0.623; H -3.058 1.774 1.403; H -2.332 0.330 2.085; H -1.266 1.660 -1.685; H -2.271 2.647 -0.616; H -2.977 1.283 -1.499; C -1.433 -2.751 -2.715; C -1.360 -1.270 -2.367; N -0.135 -0.864 -1.713; C 1.021 -1.035 -2.560; H -0.673 -3.037 -3.444; H -2.407 -2.987 -3.148; H -1.296 -3.367 -1.824; H -1.494 -0.688 -3.295; H -2.198 -1.017 -1.715; H 0.873 -0.550 -3.537; H 1.251 -2.091 -2.758; H 1.909 -0.595 -2.107; O 1.782 -1.295 0.422; H 1.052 -1.365 1.281; H 1.773 -2.113 -0.077"}}, "rates": {"method": "Transition-state theory for this one path, with no tunnelling or recrossing, for a free precursor molecule in 100 Pa of the co-reactant. It's capped where the step or its reverse would outrun the collisions of hard spheres 5 Å across. Where the two bind by over about 90 kJ/mol, most of the precursor can be held as their complex, and reacts more slowly than this. It's the forward rate alone, in the high-pressure limit, so a small molecule at a reactor's pressure can be far slower, and a surface far faster. The rates aren't checked against measurements, and an error of 10 kJ/mol changes one 8-fold at 300 °C. The methods share their entropies, whose error can be tenfold too, and isn't in the spread.", "200 °C": {"log10_of_the_rate_per_s": {"ωB97M-V": 0.2, "PBE0-D3(BJ)": 0.1, "r²SCAN-D4": 0.9, "ωB97M(2)": 0.2}, "spread_across_methods_in_powers_of_ten": 0.8, "in_ωB97M-V": {"set_by": "the saddle", "ΔH_kJ_per_mol": 2, "log10_of_the_prefactor_of_exp(−ΔH/RT)_per_s": 0.4}}, "300 °C": {"log10_of_the_rate_per_s": {"ωB97M-V": 0.4, "PBE0-D3(BJ)": 0.3, "r²SCAN-D4": 1.0, "ωB97M(2)": 0.4}, "spread_across_methods_in_powers_of_ten": 0.7, "in_ωB97M-V": {"set_by": "the saddle", "ΔH_kJ_per_mol": 2, "log10_of_the_prefactor_of_exp(−ΔH/RT)_per_s": 0.6}}, "400 °C": {"log10_of_the_rate_per_s": {"ωB97M-V": 0.6, "PBE0-D3(BJ)": 0.5, "r²SCAN-D4": 1.1, "ωB97M(2)": 0.6}, "spread_across_methods_in_powers_of_ten": 0.6, "in_ωB97M-V": {"set_by": "the saddle", "ΔH_kJ_per_mol": 3, "log10_of_the_prefactor_of_exp(−ΔH/RT)_per_s": 0.8}}}, "species": [{"species": "Ti(NEtMe)4", "name": "tetrakis(ethylmethylamido)titanium", "formula": "C12H32N4Ti", "spin": "singlet", "starts_relaxed": {"by the learned potential": 48, "by DFT, until clearly higher": 2}, "in_PBE0-D3(BJ)": {"bonds_to_the_centre": [{"ligand": "NEtMe", "count": 4, "distances_Å": {"Ti–N": 1.903}, "bond_order": 0.96, "relaxed_force_constant_N_per_m": 300, "ligand's_intrinsic_charge_e": -0.33}], "angles_degrees": {"N–Ti–N": [109, 110]}, "centre's_charge_e": {"intrinsic": 1.32, "Bader": 2.12}, "dipole_moment_D": 0.1, "highest_filled_level_eV": -5.7, "orbital_gap_eV": 5.26, "zero_point_energy_kJ_per_mol": 1155.6, "entropy_at_298_K_J_per_mol_K": 714, "strongest_harmonic_infrared_bands_[cm⁻¹,km/mol]": [[910, 160], [1018, 405], [2959, 164], [2969, 560], [3120, 181]], "atoms_Å": "Ti 0.000 0.000 0.000; C 3.824 1.124 -0.043; C 2.542 1.394 -0.819; N 1.346 1.345 -0.012; C 1.185 2.476 0.869; H 3.786 0.136 0.421; H 3.981 1.861 0.747; H 4.691 1.159 -0.706; H 2.448 0.657 -1.621; H 2.617 2.377 -1.309; H 1.965 2.529 1.641; H 1.209 3.425 0.314; H 0.224 2.422 1.387; C 0.140 -3.539 1.696; C -0.631 -2.227 1.670; N 0.192 -1.040 1.581; C 1.014 -0.799 2.735; H 0.758 -3.638 0.803; H -0.550 -4.386 1.731; H 0.790 -3.607 2.569; H -1.272 -2.167 2.564; H -1.315 -2.242 0.812; H 0.414 -0.781 3.658; H 1.794 -1.560 2.870; H 1.516 0.165 2.644; C -4.020 -0.152 0.178; C -2.849 0.539 0.865; N -1.727 0.800 -0.004; C -1.958 1.853 -0.962; H -4.423 0.451 -0.638; H -4.830 -0.333 0.887; H -3.706 -1.112 -0.237; H -3.200 1.484 1.309; H -2.505 -0.082 1.696; H -1.040 2.071 -1.518; H -2.271 2.785 -0.469; H -2.729 1.597 -1.701; C -1.557 -2.440 -2.688; C -0.692 -1.188 -2.681; N 0.198 -1.095 -1.547; C 1.332 -1.982 -1.619; H -0.953 -3.349 -2.703; H -2.205 -2.459 -3.567; H -2.189 -2.468 -1.798; H -0.107 -1.145 -3.613; H -1.345 -0.311 -2.686; H 1.948 -1.775 -2.507; H 1.047 -3.042 -1.659; H 1.973 -1.857 -0.742"}}, {"species": "H2O", "name": "water", "formula": "H2O", "smiles": "O", "spin": "singlet"}, {"species": "Ti(NEtMe)3(OH)", "name": "tris(ethylmethylamido)(hydroxo)titanium", "formula": "C9H25N3OTi", "spin": "singlet", "starts_relaxed": {"by the learned potential": 48, "by DFT, until clearly higher": 2}, "in_PBE0-D3(BJ)": {"bonds_to_the_centre": [{"ligand": "NEtMe", "count": 3, "distances_Å": {"Ti–N": 1.888}, "bond_order": 1.0, "relaxed_force_constant_N_per_m": 317, "ligand's_intrinsic_charge_e": -0.3}, {"ligand": "OH", "count": 1, "distances_Å": {"Ti–O": 1.838}, "bond_order": 0.87, "relaxed_force_constant_N_per_m": 292, "ligand's_intrinsic_charge_e": -0.47}], "angles_degrees": {"N–Ti–N": [107], "N–Ti–O": [111, 112, 113]}, "centre's_charge_e": {"intrinsic": 1.37, "Bader": 2.16}, "dipole_moment_D": 1.2, "highest_filled_level_eV": -6.01, "orbital_gap_eV": 5.62, "zero_point_energy_kJ_per_mol": 900.6, "entropy_at_298_K_J_per_mol_K": 635, "strongest_harmonic_infrared_bands_[cm⁻¹,km/mol]": [[621, 167], [713, 169], [1017, 274], [2973, 324], [2978, 212]], "atoms_Å": "Ti 0.000 0.000 0.000; C 0.507 3.213 -2.328; C -0.621 2.524 -1.573; N -0.472 1.093 -1.465; C -0.664 0.375 -2.703; H 1.464 3.024 -1.837; H 0.580 2.862 -3.359; H 0.344 4.292 -2.358; H -1.579 2.755 -2.064; H -0.681 2.934 -0.563; H -0.613 -0.706 -2.531; H -1.651 0.585 -3.138; H 0.092 0.616 -3.462; C -1.293 2.723 2.593; C -0.558 1.390 2.625; N 0.273 1.157 1.468; C 1.516 1.892 1.475; H -1.959 2.769 1.729; H -0.600 3.564 2.531; H -1.894 2.854 3.496; H 0.057 1.335 3.536; H -1.290 0.582 2.690; H 1.363 2.978 1.415; H 2.135 1.607 0.619; H 2.100 1.686 2.383; C -3.834 -0.445 1.014; C -2.867 -0.941 -0.052; N -1.504 -1.073 0.408; C -1.277 -2.206 1.273; H -3.537 0.544 1.368; H -3.866 -1.117 1.873; H -4.847 -0.375 0.611; H -3.220 -1.909 -0.438; H -2.879 -0.242 -0.892; H -0.214 -2.298 1.512; H -1.587 -3.145 0.794; H -1.817 -2.125 2.226; O 1.499 -1.017 -0.307; H 2.035 -1.220 -1.069"}}, {"species": "HNEtMe", "name": "ethylmethylamine", "formula": "C3H9N", "smiles": "CCNC", "spin": "singlet"}], "run_times": ["search over shapes, conformers and spins, with the learned potential OrbMol-v2, 4 runs (3 to 49 atoms): 13 to 634 s each on 4 vCPUs (AMD EPYC).", "PBE0-D3(BJ) relaxations and vibrations, in the DFT code (49 atoms): 437 s on 32 vCPUs (AMD EPYC).", "single points in four functionals, with PBE0's charges and bond orders, in the DFT code, 2 runs (49 to 52 atoms): 184 to 218 s each on 32 vCPUs (AMD EPYC).", "PBE0-D3(BJ) relaxations and vibrations, in the DFT code, 2 runs (3 to 13 atoms): 7 to 25 s each on 4 vCPUs (AMD EPYC).", "single points in four functionals, with PBE0's charges and bond orders, in the DFT code, 2 runs (3 to 13 atoms): 13 to 39 s each on 4 vCPUs (AMD EPYC).", "PBE0-D3(BJ) relaxations and vibrations, in the DFT code (39 atoms): 486 s on 16 vCPUs (AMD EPYC).", "single points in four functionals, with PBE0's charges and bond orders, in the DFT code (39 atoms): 203 s on 16 vCPUs (AMD EPYC).", "search for the saddle point, with the learned potential OrbMol-v2 (52 atoms): 4,155 s on 4 vCPUs (AMD EPYC).", "PBE0-D3(BJ) saddle search and vibrations, in the DFT code (52 atoms): 271 s on 32 vCPUs (AMD EPYC)."]}